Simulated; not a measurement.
{"formula": "YScSi4CN6", "space_group": "P6_3mc", "property": "large polarons", "method": {"name": "r²SCAN, by Fröhlich's model and Feynman's solution of it, from the band masses, the Born charges and the vibrations at Γ", "program": "dft", "known_error": "In our tests on six simple semiconductors and halides, the electrons' coupling lay within 20% of the value that follows from measurements in five (listed by Devreese, arXiv:cond-mat/0004497) and was half of it in CuCl (whose measured phonon we took from memory), and holes, edges of d or f bands and compounds of Pb, Bi or Po weren't tested."}, "notes": ["The remaining notes are on the crystal's structure and ground state.", "The gap in r²SCAN is typically 20 to 30% too narrow, by our tests."], "structure": {"cell": {"a": 5.858, "c": 9.842}, "sites": [["Y", "2b", "1/3", "2/3", 0], ["Sc", "2b", "1/3", "2/3", 0.3353], ["Si", "2a", 0, 0, 0.3983], ["Si", "6c", 0.1692, 0.8308, 0.6388], ["C", "2a", 0, 0, 0.2106], ["N", "6c", 0.1587, 0.8413, 0.4619], ["N", "6c", 0.4979, 0.5021, 0.6849]], "relaxed_in": "r²SCAN", "starting_structure": "a calculated one from the Open Quantum Materials Database"}, "values": {"electron_frohlich_coupling": null, "electron_polaron_binding_meV": null, "electron_polaron_mass_m_e": null, "hole_frohlich_coupling": null, "hole_polaron_binding_meV": null, "hole_polaron_mass_m_e": null, "mean_longitudinal_polar_phonon_meV": null}, "ground_state": {"method": "r²SCAN", "program": "dft", "energy_above_hull_meV_per_atom": 36, "magnetic_order": "none"}, "notes_on_the_results": {"notes": ["A vibration at Γ is imaginary, at 182i cm⁻¹, so the crystal would distort. That vibration's kinetic energy is 93% N. The model can't be solved with that vibration. ε∞, which doesn't depend on the vibrations, is 5.63."]}, "run_times": {"this_property": ["r²SCAN DFPT Γ-point phonons, permittivity and Born charges with their ground state (26 atoms, 75 k-points, further k-points of its own for the field's response): 47 s on 16 vCPUs (AMD EPYC).", "r²SCAN single point with band energies (26 atoms, 48 k-points, bands at 42 k-points): 8 s on 16 vCPUs (AMD EPYC).", "r²SCAN single point with band energies (26 atoms, 48 k-points, bands at 15 k-points): 30 s on 4 vCPUs (Intel Xeon).", "Together these used 17 vCPU-minutes."]}}